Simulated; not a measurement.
{"formula": "(H3O)2HfF6", "space_group": "C2/c", "property": "refractive index and optical absorption", "method": {"name": "r²SCAN+rVV10 by independent particles, moved to HSE06's gap, without excitons, local fields, phonons or spin–orbit coupling", "program": "dft", "known_error": "In our tests on 54 crystals with direct gaps over 1.2 eV, it missed the refractive index measured below the gap by 3% on average, while Abbe numbers were about a quarter too high, and absorption near the edge was often only half the measured."}, "notes": ["Local fields would lower the index and the absorption most for light polarised perpendicular to its chains.", "The onsets share the error of HSE06's gap. In our tests on 19 crystals other than halides to which it gave over 6 eV, HSE06 missed the measured gap, mostly an edge of absorption, by 0.65 eV on average, and was usually too narrow.", "The remaining notes are on the crystal's structure and ground state.", "The gap in r²SCAN+rVV10 is typically 20 to 30% too narrow, by our tests."], "structure": {"cell": {"a": 6.882, "b": 12.464, "c": 6.616, "beta": 109.41}, "sites": [["Hf", "4e", 0, 0.0497, 0.25], ["O", "8f", 0.0689, 0.323, 0.0014], ["H", "8f", 0.0847, 0.3194, 0.5726], ["H", "8f", 0.1159, 0.2692, 0.121], ["H", "8f", 0.116, 0.3983, 0.0559], ["F", "8f", 0.0072, 0.091, 0.5563], ["F", "8f", 0.1873, 0.1895, 0.3047], ["F", "8f", 0.2028, 0.5008, 0.1411]], "relaxed_in": "r²SCAN+rVV10", "starting_structure": "a guess, made by putting other elements into another crystal's structure, and relaxing or resizing it with learned potentials"}, "values": {"refractive_index_at_long_wavelengths": 1.48, "electronic_permittivity": 2.18, "refractive_index_at_589_nm": 1.48, "refractive_index_at_589_nm_by_polarisation": {"at 24° from c": 1.45, "along b": 1.49, "at 43° from a": 1.51}, "birefringence_at_long_wavelengths": 0.054, "birefringence_at_589_nm": 0.054, "abbe_number": 100, "onset_of_direct_absorption_at_1_per_μm_eV": 9.63, "onset_above_band_gap_eV": 0.0, "onset_of_direct_absorption_at_10_per_μm_eV": 9.99, "direct_absorption_at_589_nm_per_μm": 0, "efficiency_of_an_ideal_solar_cell_0.5_μm_thick_by_direct_absorption_percent": 0.0}, "ground_state": {"method": "r²SCAN+rVV10", "program": "dft", "energy_above_hull_meV_per_atom": 0, "magnetic_order": "none"}, "notes_on_the_results": {"notes": ["Every transition is moved up by 1.64 eV, which makes the least direct gap 9.63 eV, as in HSE06. That is also its band gap, to within 0.02 eV.", "The transition across r²SCAN+rVV10's least direct gap, at Γ, is weak: its Kane energy 2|p|²/m is 0.13 eV, as a mean over polarisations. The first transition at that point whose mean Kane energy is 1 eV or more lies 0.56 eV higher.", "Some polarisation reaches 1 per μm at 9.63 eV, and at 9.84 eV all of them do, a spread of 0.22 eV. The first polarisation lies nearly perpendicular to the ab plane and the last along b, 90° apart.", "Up to 17 eV, the mean ε₂, smoothed by 0.1 eV, has peaks of 0.96 at 10.2 eV and 2.9 at 12.7 eV."]}, "run_times": {"this_property": ["HSE06 single point with band energies (30 atoms, 3×3×3 k-mesh, bands at 9 k-points): 23 s on 16 vCPUs (Intel Xeon).", "r²SCAN+rVV10 single point with independent-particle optics (30 atoms, 80 k-points, 177 bands, k·p interpolation between the k-points): 34 s on 16 vCPUs (Intel Xeon).", "r²SCAN+rVV10 single point with independent-particle optics (30 atoms, 80 k-points, 1 k-point for the optics, 68 empty bands): 19 s on 16 vCPUs (Intel Xeon).", "Together these used 20 vCPU-minutes."]}}